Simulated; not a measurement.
{"formula": "Cu2V2O7", "space_group": "C2/m", "property": "band gap and magnetic moments under pressure", "method": {"name": "r²SCAN, from cells of slightly less and more volume with the shape and atoms relaxed, at 0 K", "program": "dft", "known_error": "In our tests of r²SCAN on nine mostly stiff crystals without moments, the gap's dE/d ln V was on average 1.0 eV from the measured one and its dE/dP 7 meV per GPa, though a soft crystal's error per GPa can be many times that, and those tests say nothing of a magnet's slopes."}, "notes": ["The remaining notes are on the crystal's structure and ground state.", "r²SCAN can choose the wrong magnetic order, or give one to a crystal that really has none."], "caution": "Some of these results are doubtful; see the notes after them.", "values": {"gap_slope_with_pressure_meV_per_GPa": -26.3, "gap_slope_with_log_volume_eV": 0.62, "least_direct_gap_slope_with_log_volume_eV": 1.08, "log_moment_slope_with_log_volume": 0.01, "hydrostatic_bulk_modulus_GPa": 23.5}, "measured": ["Measured on Cu2V2O7 (phase not stated): bulk modulus 64 GPa.", "Measured on V2Cu2O7 (C2/c): bulk modulus 53.9 GPa (single crystal, single-crystal X-ray diffraction in helium)."], "structure": {"cell": {"a": 7.612, "b": 8.167, "c": 5.103, "beta": 113.43}, "sites": [["Cu", "4g", 0, 0.3199, 0], ["V", "4i", 0.1993, 0, 0.4105], ["O", "2c", 0, 0, 0.5], ["O", "4i", 0.4013, 0, 0.7348], ["O", "8j", 0.1895, 0.1677, 0.2164]], "relaxed_in": "r²SCAN", "starting_structure": "a calculated one from the Alexandria database"}, "ground_state": {"method": "r²SCAN", "program": "dft", "energy_above_hull_meV_per_atom": 15, "band_gap_eV": 1.38, "magnetic_order": "antiferromagnetic"}, "notes_on_the_results": {"notes": ["With 2% less and more volume (steps of 0.02 in ln V), and the shape and atoms relaxed, in the same magnetic order, the pressure changes by +0.54 and −0.40 GPa, which is a bulk modulus of 23.5 GPa. Each 1% of volume changes a by 0.97%, b by 0.08% and c by 0.20%, and the angles too.", "The r²SCAN gap changes by −15 meV when squeezed and by +10 meV when stretched, so dE/d ln V is 0.62 eV and dE/dP is −26.3 meV per GPa.", "The least direct gap changes by −23 meV when squeezed and by +20 meV when stretched, so its dE/d ln V is 1.08 eV and its dE/dP is −45.9 meV per GPa.", "The integral of the spin density's size, which is 0.17 μB per atom, changes by −0.06% when squeezed and by −0.03% when stretched, so d ln m/d ln V is 0.01.", "A slope of under 1 eV in the volume is within the method's error, so even its sign is unsure.", "The remaining notes are on the crystal's structure and ground state.", "The crystal lies 15 meV per atom above another structure of this formula, a measured one (COD 9009357) in space group C2/c.", "Without a U, the gap in r²SCAN of a compound with moments on an open d shell can be several times too narrow."]}, "run_times": {"this_property": ["r²SCAN relaxation in a fixed cell, 7 runs (11 atoms, 288 k-points, spin-polarised): from 24 s (2 steps) to 52 s (6 steps) on 16 vCPUs (AMD EPYC), summing to 4.1 min.", "r²SCAN single point with band energies, 3 runs (11 atoms, 288 k-points, spin-polarised): from 19 s (bands at 79 k-points) to 21 s (bands at 72 k-points) on 16 vCPUs (AMD EPYC), summing to 60 s.", "Together these used 82 vCPU-minutes."]}}